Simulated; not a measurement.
{"formula": "Na2LiHgF6", "space_group": "P1", "property": "refractive index and optical absorption", "method": {"name": "r²SCAN by independent particles, moved to HSE06's gap, without excitons, local fields, phonons or spin–orbit coupling", "program": "dft", "known_error": "We have no test on magnets, and in our tests on 54 other crystals with direct gaps over 1.2 eV, it missed the refractive index measured below the gap by 3% on average."}, "notes": ["The onsets share the error of HSE06's gap. We have no test on such magnets, and in our tests on 44 magnetic insulators of 3d metals HSE06 missed the measured gap by 0.7 eV on average.", "Coordinates of k are in the reciprocal axes of the conventional cell.", "The remaining notes are on the crystal's structure and ground state.", "r²SCAN can choose the wrong magnetic order, or give one to a crystal that really has none."], "caution": "Some of these results are doubtful; see the notes after them.", "values": {"refractive_index_at_long_wavelengths": 1.75, "electronic_permittivity": 3.05, "refractive_index_at_589_nm": 1.76, "refractive_index_at_589_nm_by_polarisation": {"at 55° from c": 1.25, "at 52° from b": 1.91, "at 21° from a": 2.03}, "birefringence_at_long_wavelengths": 0.36, "birefringence_at_589_nm": 0.774, "abbe_number": null, "onset_of_direct_absorption_at_1_per_μm_eV": 1.68, "onset_above_band_gap_eV": 0.13, "onset_of_direct_absorption_at_10_per_μm_eV": 1.71, "direct_absorption_at_589_nm_per_μm": 0, "efficiency_of_an_ideal_solar_cell_0.5_μm_thick_by_direct_absorption_percent": 17.1}, "structure": {"cell": {"a": 5.549, "b": 5.577, "c": 5.734, "alpha": 61.19, "beta": 62.66, "gamma": 61.43}, "sites": [["Na", "1a", 0, 0, 0], ["Na", "1a", 0.4715, 0.4947, 0.5068], ["Li", "1a", 0.2031, 0.2061, 0.3564], ["Hg", "1a", 0.703, 0.7023, 0.8666], ["F", "1a", 0.0832, 0.3949, 0.6246], ["F", "1a", 0.309, 0.9379, 0.1838], ["F", "1a", 0.425, 0.8318, 0.6469], ["F", "1a", 0.5704, 0.3348, 0.1385], ["F", "1a", 0.8209, 0.0747, 0.6495], ["F", "1a", 0.9323, 0.5711, 0.1397]], "relaxed_in": "r²SCAN", "starting_structure": "a calculated one from the Alexandria database"}, "ground_state": {"method": "r²SCAN", "program": "dft", "energy_above_hull_meV_per_atom": 64, "magnetic_order": "ferromagnetic", "kind_of_order_is_decided_in_this_method": false}, "notes_on_the_results": {"notes": ["Every transition is moved up by 1.13 eV, which makes the least direct gap 1.68 eV, as in HSE06. The band gap in HSE06 is 1.55 eV, and without phonons nothing is absorbed between the two.", "The transition across r²SCAN's least direct gap, at a point near k = (0.11, 0.32, −0.04), is weak: its Kane energy 2|p|²/m is 0.02 eV, as a mean over polarisations. No transition at that point up to 3.0 eV higher has a mean Kane energy of 1 eV. But absorption is strong just above that gap, so the transition across the least direct gap doesn't describe the edge.", "Up to 9 eV, the mean ε₂, smoothed by 0.1 eV, has 5 peaks, of which the lowest in energy and the most prominent are 1.9 at 1.8 eV, 2.7 at 2.6 eV, 1.6 at 3.6 eV and 3.4 at 4.8 eV.", "The mean index rises by 0.7119 from 656 to 486 nm, for an Abbe number of 1.1, which doesn't count, since the crystal absorbs at or near those wavelengths.", "Sunlight (AM1.5G) offers 27.2 mA/cm² above the band gap of 1.55 eV, of which a film 500 nm thick on a mirror, with no reflection at its front, absorbs 15.0 by direct transitions. With only the radiative loss of a perfect absorber with that gap, a film's efficiency would be 17.1%. That is as uncertain as the absorption near the edge.", "The shift exceeds the gap that it corrects, so the strength of the absorption near the edge is uncertain. Where that absorption is strong, the index is uncertain too, even at long wavelengths. In a magnet one shift for all transitions is crude, and those within an ion's own shell, which colour many such crystals, are missing. If p, d or f levels of Hg form a band edge, spin–orbit coupling mixes them, which can brighten a weak or forbidden transition, though not one that parity forbids.", "The remaining notes are on the crystal's structure and ground state.", "The crystal's relaxation began in space group R3 with 10 atoms in the primitive cell, and didn't keep that symmetry.", "The magnetic order is undecided, since the lowest states are too close to rank with confidence.", "The gap depends on the order: in r²SCAN and on the same k-points, another state, with opposed spins and no net moment, has a gap that is 0.08 eV wider.", "In r²SCAN, a gap as narrow as this crystal's is often half the real one, or less."]}, "run_times": {"this_property": ["HSE06 single point with band energies (10 atoms, 60 k-points, bands at 8 k-points, spin-polarised): 72 s on 16 vCPUs (Intel Xeon).", "r²SCAN single point with independent-particle optics (10 atoms, 7×7×7 k-mesh, 72 bands, k·p interpolation between the k-points, spin-polarised): 55 s on 16 vCPUs (Intel Xeon).", "r²SCAN single point with independent-particle optics (10 atoms, 7×7×7 k-mesh, 1 k-point for the optics, 14 empty bands, spin-polarised): 78 s on 16 vCPUs (Intel Xeon).", "Together these used 55 vCPU-minutes."]}}